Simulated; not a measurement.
{"formula": "CrSb2", "space_group": "Pnnm", "property": "relaxed structure and ground state", "method": {"name": "r²SCAN", "program": "dft", "spin_orbit_shift_from": {"band gap": "r²SCAN+SOC", "formation energy": "r²SCAN+SOC"}, "in_general": "The crystal is relaxed with density functional theory in a plane-wave PAW code, using r²SCAN, a meta-GGA functional, with spin. DFT starts from a learned potential's guess (PET-MAD or PET-OMat) where that lies near the starting structure, and from the starting structure too where the guess goes far. A few collinear magnetic orders are tried wherever a moment survives, and the relaxation keeps the starting symmetry unless such an order lowers it. All this is at 0 K, for perfectly ordered crystals, without zero-point energy, spin–orbit coupling, a Hubbard U or long-range dispersion forces.", "caveats": ["In our tests r²SCAN made most magnetic metals' net moments too large, a few by over half. A weak moment can be several times too large, and even a large one may not be real.", "r²SCAN puts the magnetic metals Cr, Fe and Co too low in energy beside many of their compounds, so one that has been made can seem unstable, most of all where that element is among its competing phases. In our tests, the formation energies of CoSb, Co₂P, Zr₂Co, HfCo₂, FeGe, FeSi and Cr₃Si lay about 0.1 to 0.2 eV per atom above measured ones, but those of Pt's alloys with Cr or Fe (CrPt₃, FePt, FePt₃ and Fe₃Pt) lay about as far below."]}, "notes": ["r²SCAN puts the magnetic metals Cr, Fe and Co too low in energy beside many of their compounds, so one that has been made can seem unstable, most of all where that element is among its competing phases. In our tests, the formation energies of CoSb, Co₂P, Zr₂Co, HfCo₂, FeGe, FeSi and Cr₃Si lay about 0.1 to 0.2 eV per atom above measured ones, but those of Pt's alloys with Cr or Fe (CrPt₃, FePt, FePt₃ and Fe₃Pt) lay about as far below.", "In our tests r²SCAN made most magnetic metals' net moments too large, a few by over half. A weak moment can be several times too large, and even a large one may not be real."], "structure": {"cell": {"a": 6.085, "b": 6.952, "c": 3.323}, "sites": [["Cr", "2a", 0, 0, 0], ["Sb", "4g", 0.1767, 0.3648, 0]], "relaxed_in": "r²SCAN", "starting_structure": "a measured one from the Crystallography Open Database", "before_relaxation": {"space_group": "Pnnm", "cell": {"a": 6.027, "b": 6.874, "c": 3.272}, "sites": [["Cr", "2a", 0, 0, 0], ["Sb", "4g", 0.1764, 0.3638, 0]]}}, "values": {"volume_Å3_per_atom": 23.43, "density_g_per_cm3": 6.98, "formation_energy_eV_per_atom": -0.082, "cohesive_energy_eV_per_atom": 2.94, "band_gap_eV": 0.0, "formation_energy_with_spin_orbit_eV_per_atom": -0.081, "band_gap_with_spin_orbit_eV": 0.0, "magnetic_order": "antiferromagnetic", "net_spin_moment_μB_per_formula_unit": 0.0, "largest_atomic_spin_moment_μB": 3.09}, "measured": ["Measured at an unlisted temperature: a = 6.027 Å, b = 6.874 Å and c = 3.272 Å (Acta Chemica Scandinavica A 33, 469, 1979; COD 9012573). The relaxed volume is 3.7% larger. In the measured cell, the relaxed fractional coordinates put every atom within 0.01 Å of its measured place."], "notes_on_the_results": {"notes": ["Relaxed CrSb₂: space group Pnnm, 6 atoms in the primitive cell, 23.43 Å³ per atom, 6.98 g/cm³", "Neighbours: Cr has 6 Sb (4 at 2.74 and 2 at 2.75 Å) and 2 Cr at 3.32 Å. Sb has 3 Cr (2 at 2.74 and 1 at 2.75 Å) and 1 Sb at 2.86 Å.", "Formation energy: −0.082 eV per atom, from antiferromagnetic bcc Cr (space group Im-3m) and rhombohedral Sb (space group R-3m).", "Magnetism: antiferromagnetic, with no net moment. Spins are opposed in all of the Cr–Cr pairs at 3.32 Å. The spins form alternating (011) layers, 3.0 Å apart. The moments within atomic spheres, whose radii are about 0.4 of each atom's shortest bond and so grow with it, are Cr ±3.09, Sb ±0.07 μB.", "This is the lowest state found from 14 collinear starts. On the structure relaxed from parallel spins, rougher runs with fewer k-points give the states these energies in meV per Cr, by the share of Cr–Cr pairs that are opposed: all at 3.42 Å, half at 6.05 Å and 2/3 at 6.95 Å, −61; all at 3.42 Å, all at 6.05 Å and 1/3 at 6.95 Å, −54; this order (all at 3.42 Å, none at 6.05 Å and all at 6.95 Å), −52; all at 3.42 Å, half at 6.05 Å and 1/3 at 6.95 Å, −52; parallel, 0. With each relaxed and with the full k-points, this state lies 71 meV per Cr below parallel spins. The order that is lowest in the list ends 7.4 meV per Cr above this one. The list leaves out further states, from −52 up.", "This order strains the crystal by up to 0.3% and shifts atoms by up to 0.02 Å, which is averaged out in the structure above.", "Band gap (r²SCAN): none, as the valence and conduction bands overlap, by at least 0.36 eV. The density of states at the Fermi level, averaged over about 0.1 eV, is 0.24 per eV per atom.", "Band gap in r²SCAN, with spin–orbit coupling: none, as the valence and conduction bands overlap by at least 0.36 eV. Without it there is none, as they overlap by at least 0.36 eV. The two overlaps come from different k-points, so a change in them needn't all be the coupling's. The coupling hardly changes the density of states at the Fermi level.", "Spin moments in μB with the coupling (and without it, on the same k-mesh), given without their signs, and started from the ground state's own along c: Cr 3.10 (3.10). Orbital moments aren't counted.", "In r²SCAN the coupling raises the formation energy by 0.001 eV per atom, to −0.081."]}, "run_times": {"this_calculation": ["r²SCAN single point, 16 runs (spin-polarised): from 9 s (6 atoms, 60 k-points) to 63 s (12 atoms, 112 k-points, light settings) on 4 vCPUs, summing to 10 min.", "r²SCAN single point, 12 runs (spin-polarised): from 10 s (12 atoms, 112 k-points, light settings) to 86 s (24 atoms, 160 k-points) on 16 vCPUs, summing to 6.2 min.", "r²SCAN relaxation, 5 runs (spin-polarised): from 48 s (12 atoms, 144 k-points, 6 steps) to 4.5 min (24 atoms, 81 k-points, 7 steps) on 16 vCPUs, summing to 8.7 min.", "r²SCAN single point with band energies, 3 runs (12 atoms, 320 k-points, spin-polarised): from 22 s (bands at 28 k-points) to 98 s (bands at 260 k-points) on 16 vCPUs, summing to 2.4 min.", "r²SCAN single point with density of states (12 atoms, 80 k-points, 640-point k-mesh for the density of states, spin-polarised): 17 s on 16 vCPUs (AMD EPYC).", "r²SCAN+SOC single point with density of states (12 atoms, 80 k-points, 640-point k-mesh for the density of states): 5.4 min on 16 vCPUs (AMD EPYC).", "r²SCAN+SOC single point with band energies (12 atoms, 80 k-points, bands at 15 k-points): 86 s on 16 vCPUs (AMD EPYC).", "Together these used 7.2 vCPU-hours."]}}